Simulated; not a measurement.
{"formula": "ZnS", "space_group": "P3m1", "property": "lattice thermal conductivity", "of": {"temperature_K": 300}, "method": {"name": "the phonons' Boltzmann equation with three-phonon, four-phonon and isotope scattering, and wave-like tunnelling between branches, on forces from r²SCAN", "program": "The DFT code, phono3py 4.13 and FourPhonon 1.3, with our own scripts for the force constants", "known_error": "Our test against measurement left out runs that failed such a check."}, "notes": ["Wavevectors q are in the reciprocal axes of the conventional cell.", "The remaining notes are on the crystal's structure and ground state.", "The gap in r²SCAN is typically 20 to 30% too narrow, by our tests."], "caution": "Some of these results are doubtful; see the notes after them.", "values": {"conductivity_W_per_m_K": null}, "structure": {"cell": {"a": 3.811, "c": 49.799}, "sites": [["Zn", "1a", 0, 0, 0], ["Zn", "1a", 0, 0, 0.1251], ["Zn", "1a", 0, 0, 0.2503], ["Zn", "1a", 0, 0, 0.4377], ["Zn", "1a", 0, 0, 0.6252], ["Zn", "1a", 0, 0, 0.8126], ["Zn", "1b", "1/3", "2/3", 0.0626], ["Zn", "1b", "1/3", "2/3", 0.3127], ["Zn", "1b", "1/3", "2/3", 0.5002], ["Zn", "1b", "1/3", "2/3", 0.6876], ["Zn", "1b", "1/3", "2/3", 0.8751], ["Zn", "1c", "2/3", "1/3", 0.1877], ["Zn", "1c", "2/3", "1/3", 0.3752], ["Zn", "1c", "2/3", "1/3", 0.5627], ["Zn", "1c", "2/3", "1/3", 0.7501], ["Zn", "1c", "2/3", "1/3", 0.9375], ["S", "1a", 0, 0, 0.0469], ["S", "1a", 0, 0, 0.172], ["S", "1a", 0, 0, 0.2971], ["S", "1a", 0, 0, 0.4846], ["S", "1a", 0, 0, 0.672], ["S", "1a", 0, 0, 0.8594], ["S", "1b", "1/3", "2/3", 0.1095], ["S", "1b", "1/3", "2/3", 0.3596], ["S", "1b", "1/3", "2/3", 0.547], ["S", "1b", "1/3", "2/3", 0.7345], ["S", "1b", "1/3", "2/3", 0.9219], ["S", "1c", "2/3", "1/3", 0.2346], ["S", "1c", "2/3", "1/3", 0.4221], ["S", "1c", "2/3", "1/3", 0.6095], ["S", "1c", "2/3", "1/3", 0.797], ["S", "1c", "2/3", "1/3", 0.9844]], "relaxed_in": "r²SCAN", "starting_structure": "a calculated one from the Materials Project"}, "ground_state": {"method": "r²SCAN", "program": "dft", "energy_above_hull_meV_per_atom": 0, "magnetic_order": "none"}, "notes_on_the_results": {"notes": ["The conductivity isn't settled, since the mesh of phonons is too coarse for it.", "The solution itself came to 27.2 W/(m K), as a mean over directions. That and the figures below may be far off, and count as no values. The force constants were fitted to the forces in 48 randomly displaced supercells, with Born charges found by perturbation theory with r²SCAN.", "By direction, the solution came to 25.5 W/(m K) in the plane of a and b, and 30.4 along c. These values by direction aren't settled, since the mesh of phonons is too coarse for them.", "The heat capacity is 1.91 MJ/(m³ K). In displacements as large as classical thermal motion's, the cubic forces are 21% of the harmonic ones. The strongest bonds set that figure, which says little of a loosely held atom. Over all the modes, most of which carry little heat, the phonons' widths are on average 1.8% of their frequencies. Four-phonon collisions make 19% of the scattering of those that carry the heat.", "Half of the heat is carried by phonons below 56 cm⁻¹, and nine tenths below 116, in a spectrum that reaches 342 and whose widest gap runs from 208 to 272. Half is carried by free paths of over 220 nm, in modes that hold 1.4% of the heat capacity. Half is carried by phonons that are faster than 2.5 km/s, and half by those that live longer than 100 ps. These medians follow whichever modes still carry the heat, so more scattering can raise them.", "By frequency, 30% of the heat is carried below 40 cm⁻¹, and from there, in steps of 20 cm⁻¹, the shares are 23, 23, 12, 2 and 5%, with 5% above 140. By branch, counted from the lowest at each wavevector, the first 6 carry 8, 6, 10, 8, 5 and 5%, and the other 90 together 57%.", "These are the 8 modes with the largest shares of the heat on this mesh of 147 wavevectors, each with its number of equivalent wavevectors, its frequency, speed and lifetime, and their joint share: branch 26 at q = (0, 1/7, 1/3), ×6, 82 cm⁻¹, 4.9 km/s, 38 ps, 3.2%; branch 3 at q = (1/7, 0, 0), ×6, 40 cm⁻¹, 2.5 km/s, 150 ps, 3.1%; branch 8 at q = (0, 0, 1/3), ×2, 27 cm⁻¹, 5.9 km/s, 240 ps, 3.1%; branch 20 at q = (1/7, 0, 1/3), ×6, 78 cm⁻¹, 4.7 km/s, 41 ps, 3.1%; branch 4 at q = (1/7, 0, 1/3), ×6, 42 cm⁻¹, 2.5 km/s, 130 ps, 2.9%; branch 2 at q = (0, 1/7, 1/3), ×6, 39 cm⁻¹, 2.3 km/s, 150 ps, 2.8%; branch 3 at q = (1/7, 0, 1/3), ×6, 40 cm⁻¹, 2.6 km/s, 110 ps, 2.6%; branch 1 at q = (1/7, 0, 0), ×6, 37 cm⁻¹, 2.5 km/s, 120 ps, 2.6%. The modes nearest Γ also stand for the longer waves that the mesh misses, so their shares, and those of the lowest frequencies, depend on the mesh. The four-phonon rates are sampled at random, so the lifetime and share of a mode that is scattered mostly that way can be far off.", "It would be 26% higher without four-phonon scattering, 12% higher with one isotope of each element, and the same by relaxation times, which treat every collision as resisting the flow. Tunnelling between modes gives 4% of it, or 1.2 W/(m K), which is left out of the shares of the heat above. Our own correction for the longest sound waves, which phono3py's mesh samples poorly, has taken 11% off the conductivity. In grains of 100 nm, whose walls scatter every phonon, it is 9.57 W/(m K), or 35% as much. That includes 0.69 W/(m K) of tunnelling, which was calculated again with the walls' scattering added to the modes' widths. Of the heat in those grains, tunnelling aside, half is carried below 78 cm⁻¹ and nine tenths below 142, and the lowest three branches carry 14%. Tunnelling isn't calculated again for the mean values without four-phonon scattering and with one isotope of each element, but is held at 1.2 W/(m K).", "By the fitted force constants, the lowest optical mode at Γ is 18 cm⁻¹, moving the atoms mostly perpendicular to c, with 68% of its kinetic energy on Zn and 32% on S; and the lowest mode of the waves that double the cell, at A, is 9 cm⁻¹, moving the atoms mostly perpendicular to c, with 67% of its kinetic energy on Zn and 33% on S. Under 40 cm⁻¹ the fit can be off by tens of cm⁻¹, and can hide a weak instability. A mode can be low because its atoms are heavy, so these shares needn't show which atom is held most loosely.", "In its harmonic spectrum, by frozen waves, a mode at Γ or on the zone's boundary is too soft, beside the calculation's noise, to be sure of its frequency or that it's real."]}, "run_times": {"this_property": ["Drawing of randomly displaced supercells: 3 s on 4 vCPUs (Intel Xeon).", "r²SCAN single point, 52 runs: from 25 s (96 atoms, 9 k-points) to 2.3 min (160 atoms, 12 k-points) on 16 vCPUs, summing to 45 min.", "r²SCAN DFPT permittivity and Born charges with their ground state (32 atoms, 49 k-points, further k-points of its own for the field's response): 68 s on 16 vCPUs (AMD EPYC).", "phono3py and FourPhonon, phonon Boltzmann transport with three-phonon scattering and randomly sampled four-phonon processes, after a fit of force constants to given forces (32 atoms, 147 three-phonon q-points): 11 min on 16 vCPUs (Intel Xeon).", "Together these used 15 vCPU-hours."]}}